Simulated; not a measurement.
{"formula": "KLi3Np2S6", "space_group": "C2/m", "property": "relaxed structure and formation energy", "method": {"name": "r²SCAN", "program": "dft", "known_error": "On compounds of Pa to Cm in our tests, with or without rVV10, it missed over 50 measured formation enthalpies by 0.07 to 0.08 eV per atom and 147 volumes by 2.2% on average."}, "notes": ["A learned potential took the relaxation's first steps, and DFT finished it. No distortion of lower symmetry was looked for, except any that an order of spins or orbitals brings, so the crystal may be unstable against one.", "The values with spin–orbit coupling rest on a further run, with no atom moved and the spins started along c. All the others leave it out. With Pa to Cm we haven't tested the coupling's effect on the formation energy against measurement, and it can differ much between functionals and between programs.", "The hull is built from a list of measured and predicted phases of these elements, in the same method. Most of those were relaxed by a learned potential and then loosely by DFT, which in a few left the potential's cell as it was.", "In our tests the cohesive energies of Th to Cm missed by up to 1 eV per atom.", "A label such as Li1 counts that element's sites, in the structure's order.", "The formation energy is relative to bcc K, bcc Li, α-Np and orthorhombic S₈.", "Our list of phases has no other structure of this formula, so none was compared.", "A partly filled 5f shell has several states in r²SCAN, and a calculation can end in one that is up to 0.1 eV per atom above the lowest, with another gap and another ranking of the magnetic orders.", "The moments on neptunium are the spins alone, without the orbital moment, which opposes the spin and is usually as large or larger. The real moments on neptunium, and their order, may be quite different, or they may vanish.", "Neptunium has no stable isotope, so this crystal is radioactive.", "With spin–orbit coupling a gap in r²SCAN is usually too narrow, so it needn't be nearer the real one than the gap without.", "r²SCAN can choose the wrong magnetic order, or give one to a crystal that really has none."], "values": {"formation_energy_eV_per_atom": -1.666, "energy_above_hull_meV_per_atom": 75, "cohesive_energy_eV_per_atom": 4.34, "band_gap_eV": 0.95, "gap_is_direct": false, "least_direct_gap_eV": 1.09, "density_g_per_cm3": 4.23, "volume_Å3_per_atom": 23.78, "magnetic_order": "antiferromagnetic", "kind_of_order_is_decided_in_this_method": true, "net_moment_μB_per_formula_unit": 0.0, "formation_energy_with_spin_orbit_eV_per_atom": -1.663, "band_gap_with_spin_orbit_eV": 0.8, "dimensions_of_bonding": 3, "is_polar": false, "nearest_neighbours_Å": {"Li–S": 2.43, "Np–S": 2.55, "K–S": 3.19}, "neighbours": {"K": "6 S (2 at 3.19 and 4 at 3.22 Å) [KS₆ octahedron, angles 77 to 103°]", "Li1": "6 S (2 at 2.57 and 4 at 2.83 Å) [LiS₆ octahedron, uneven bonds]", "Li2": "4 S (1 at 2.43, 1 at 2.50 and 2 at 2.63 Å) [LiS₄, with angles of 94, 98, 100 and 161°]", "Np": "6 S at 2.55 to 2.81 Å [NpS₆ octahedron, uneven bonds, angles 82 to 99°]", "S1": "3 Li (1 at 2.57 and 2 at 2.63 Å) and 3 Np (1 at 2.77 and 2 at 2.81 Å)", "S2": "1 Li at 2.50 Å, 2 Np at 2.66 Å and 1 K at 3.19 Å", "S3": "3 Li (1 at 2.43 and 2 at 2.83 Å), 1 Np at 2.55 Å and 2 K at 3.22 Å"}, "shortest_distances_of_other_pairs_Å": {"Li–Li": 3.56, "Li–Np": 3.64}, "lowest_mixture_of_other_formulas": [{"formula": "Li2NpS3", "space_group": "Cmmm", "share_of_atoms": 0.5, "formation_energy_eV_per_atom": -1.715, "structure_is_from": "our own calculations"}, {"formula": "KLiNpS3", "space_group": "Cmcm", "share_of_atoms": 0.5, "formation_energy_eV_per_atom": -1.767, "structure_is_from": "OQMD"}], "energy_above_that_mixture_meV_per_atom": 75}, "structure": {"cell": {"a": 15.968, "b": 4.035, "c": 8.982, "beta": 99.46}, "sites": [["K", "2a", 0, 0, 0], ["Li", "2c", 0, 0, 0.5], ["Li", "4i", 0.3489, 0, 0.2646], ["Np", "4i", 0.3355, 0, 0.6653], ["S", "4i", 0.163, 0, 0.5527], ["S", "4i", 0.1941, 0, 0.1565], ["S", "4i", 0.4976, 0, 0.7204]], "relaxed_in": "r²SCAN", "before_relaxation": {"source": "a calculated one from the Alexandria database", "space_group": "C2/m", "cell": {"a": 15.854, "b": 3.986, "c": 9.184, "beta": 99.52}, "sites": [["K", "2a", 0, 0, 0], ["Li", "2c", 0, 0, 0.5], ["Li", "4i", 0.3484, 0, 0.278], ["Np", "4i", 0.3342, 0, 0.6607], ["S", "4i", 0.1633, 0, 0.5482], ["S", "4i", 0.1947, 0, 0.1648], ["S", "4i", 0.4972, 0, 0.7169]]}}, "notes_on_the_results": {"notes": ["Through its 6 S, Li1 shares edges with 6 Li and 4 Np, and corners with 2 Np. Through its 4 S, Li2 shares edges with 2 Li and 3 Np, and corners with 2 Li (Li–S–Li 100°) and 3 Np. Through its 6 S, Np shares edges with 5 Li and 4 Np, and corners with 4 Li. That count leaves out K.", "Its gap is called direct or indirect in the zone of the magnetic cell, which is twice as large as the crystal's primitive cell and folds its bands. r²SCAN puts the filled 5f levels of neptunium too high and the empty ones too low, so the real gap may be much wider than r²SCAN's."]}, "run_times": {"relaxation_and_ground_state": ["The learned potential PET-OMat, first guess at the structure, which DFT may not use (12 atoms): 6 s on 4 vCPUs (AMD EPYC).", "r²SCAN single point, 6 runs (12 atoms): from 39 s (80 k-points, light settings) to 3.1 min (80 k-points, spin-polarised, light settings) on 4 vCPUs (Intel Xeon), summing to 8.7 min.", "r²SCAN single point, 15 runs (spin-polarised): from 21 s (12 atoms, 192 k-points, light settings) to 21 min (48 atoms, 48 k-points, light settings) on 16 vCPUs, summing to 51 min.", "r²SCAN relaxation, 2 runs (spin-polarised): 3.6 min (12 atoms, 80 k-points, 9 steps) and 5.0 min (24 atoms, 40 k-points, 7 steps) on 16 vCPUs (Intel Xeon).", "r²SCAN single point with band energies, 3 runs (24 atoms, spin-polarised): from 1.7 min (24 k-points, bands at 12 k-points) to 2.5 min (80 k-points, bands at 99 k-points) on 16 vCPUs (Intel Xeon), summing to 6.3 min.", "r²SCAN+SOC single point with band energies, 2 runs (24 atoms, 24 k-points): 26 min (bands at 12 k-points) and 62 min (with a search for the band edges over many further k-points) on 16 vCPUs (Intel Xeon).", "Together these used 41 vCPU-hours."]}}